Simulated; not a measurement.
{"formula": "LaZn2AlGe", "space_group": "P4/nmm", "property": "surface energy and work function", "of": {"face": "(0 0 1)", "termination": "half a plane of Zn, with Ge at 1.45 Å beneath it as cut"}, "method": {"name": "r²SCAN on a slab", "program": "dft", "known_error": "In our r²SCAN tests, work functions were 0.2 eV too low on average and up to 0.7 (37 faces of 16 crystals), and five elements' mean surface energies within 21% of measurement; compounds' are untested."}, "notes": ["The surface stress is rough: in our test on one face of a metal, it went from 0.8 to 1.9 N/m with the mesh and the thickness.", "The cut leaves half of one plane on each side, and a face that ends in a whole plane can have very different values.", "The slab is bare and stoichiometric. A learned potential (PET-OMat) chose its cut and starting positions, from which r²SCAN relaxed it. A reconstruction may have been missed, and no other thickness was tried."], "structure": {"origin_choice": 2, "cell": {"a": 4.278, "c": 10.698}, "sites": [["La", "2c", 0.25, 0.25, 0.2474], ["Zn", "2a", 0.75, 0.25, 0], ["Zn", "2c", 0.25, 0.25, 0.6331], ["Al", "2b", 0.75, 0.25, 0.5], ["Ge", "2c", 0.25, 0.25, 0.8649]], "relaxed_in": "r²SCAN", "starting_structure": "a guess, made by putting other elements into another crystal's structure, and relaxing or resizing it with learned potentials", "slab": {"atoms": 20, "thickness_A": 10.7, "surface_cell": {"a": 4.28, "b": 8.56, "gamma": 90.0}}}, "values": {"surface_energy_J_per_m2": 1.24, "work_function_eV": 4.08, "tensile_surface_stress_averaged_over_directions_N_per_m": 0.2, "outer_atoms_move_out_from_slab_middle_A": {"Zn": {"least": -0.4, "greatest": -0.23}}}, "ground_state": {"method": "r²SCAN", "program": "dft", "energy_above_hull_meV_per_atom": 0, "magnetic_order": "none"}, "notes_on_the_results": {"notes": ["The cut breaks 21.9 La–Zn (3.40 Å) and 21.9 Zn–Ge (2.58 Å) bonds per nm², besides 10.9 Zn–Zn (3.02 Å) contacts, for the two new faces together.", "Another cut of this face gives 1.36 J/m², as the mean of its two sides.", "Another cut of this face gives 1.3 J/m², as the mean of its two sides.", "Another cut of this face gives 1.26 J/m², as the mean of its two sides."]}, "run_times": {"this_property": ["The learned potential PET-OMat, first guess at the structure, which DFT may not use (10 atoms): 11 s on 4 vCPUs (Intel Xeon).", "The learned potential PET-OMat, screening and relaxations of candidate slabs, 3 runs (at most 112 atoms): from 27 s (1 face) to 3.8 min (13 faces) on 16 vCPUs (Intel Xeon), summing to 4.7 min.", "r²SCAN relaxation in a fixed cell, 6 runs (cell with vacuum): from 10 s (10 atoms, 81 k-points, 4 steps) to 46 s (20 atoms, 45 k-points, 6 steps) on 16 vCPUs, summing to 2.8 min.", "r²SCAN single point, 10 runs: from 12 s (10 atoms, 1,183 k-points) to 63 s (40 atoms, 45 k-points, cell with vacuum) on 16 vCPUs, summing to 4.5 min.", "r²SCAN single point (10 atoms, 169 k-points, cell with vacuum): 30 s on 4 vCPUs (AMD EPYC).", "Together these used 3.3 vCPU-hours.", "These runs were for 6 cuts of its faces together."]}}